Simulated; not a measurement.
{"formula": "Na5Ce3O8", "space_group": "R-3m", "property": "Bader charges", "method": {"name": "r²SCAN+U (U = 1 eV on Ce), with Bader's analysis of the density", "program": "our DFT code", "known_error": "In our tests on over 100 crystals, our DFT code's and VASP's mean charges of an element differed by 0.01 e in the median, and by about 0.3 e at most, in perchlorates, where our DFT code's match a calculation with all the electrons."}, "notes": ["A Bader charge is not an oxidation state: in a salt it's usually smaller, and in an alloy it also counts how the atoms share the space.", "Our own script averages the atoms' charges, and gives any maximum of the density on a bond between two like atoms of a non-metal or metalloid to those atoms.", "Electrons between the atoms, as in an electride, count as an atom's unless the density has a maximum there.", "The remaining notes are on the crystal's structure and ground state.", "r²SCAN+U can choose the wrong magnetic order, or give one to a crystal that really has none."], "caution": "The crystal's structure or ground state is in some doubt; see the notes after the results.", "structure": {"cell": {"a": 7, "c": 16.446}, "sites": [["Na", "3a", 0, 0, 0], ["Na", "3b", 0, 0, 0.5], ["Na", "9d", 0.5, 0, 0.5], ["Ce", "9e", 0.5, 0, 0], ["O", "6c", 0, 0, 0.2585], ["O", "18h", 0.1545, 0.8455, 0.595]], "relaxed_in": "r²SCAN+U (U = 1 eV on Ce)", "starting_structure": "a calculated one from the Alexandria database"}, "values": {"mean_charges_e": {"Na": 0.87, "Ce": 2.21, "O": -1.37}, "mean_basin_volumes_Å3": {"Na": 8.7, "Ce": 16.5, "O": 17.4}}, "ground_state": {"method": "r²SCAN+U", "program": "our DFT code", "energy_above_hull_meV_per_atom": 32, "magnetic_order": "ferromagnetic", "kind_of_order_is_decided_in_this_method": false}, "notes_on_the_results": {"notes": ["The remaining notes are on the crystal's structure and ground state.", "The magnetic order is undecided, since the lowest states are too close to rank with confidence.", "The crystal comes out as a metal with its U, which suits insulators: a U favours moments, and an order of charges or orbitals that would open a gap can be missed."]}, "run_times": {"this_property": ["Our DFT code, r²SCAN+U single point with Bader charges (16 atoms, 484 k-points, spin-polarised): 70 s on 16 vCPUs (Intel Xeon)."]}}